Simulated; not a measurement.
{"formula": "InOF", "space_group": "Fddd", "property": "band gap", "method": {"name": "HSE06, without phonons or spin–orbit coupling, but for the values that name the coupling", "program": "dft", "known_error": "In our tests on 31 oxides and halides of Zn, Cd, Ga, In, Ge, Sn or Sb, HSE06's gap was nearly always narrower than the measured one, by 0.55 eV on average."}, "structure": {"origin_choice": 2, "cell": {"a": 7.06, "b": 8.392, "c": 10.225}, "sites": [["In", "16f", 0.125, 0.4246, 0.125], ["O", "16g", 0.125, 0.125, 0.4884], ["F", "16c", 0, 0, 0]], "relaxed_in": "r²SCAN", "starting_structure": "a measured one from the Crystallography Open Database"}, "values": {"band_gap_eV": 3.11, "gap_type": "direct", "valence_top_at": "Γ", "conduction_bottom_at": "Γ", "least_direct_gap_eV": 3.11, "band_gap_with_spin_orbit_eV": 3.11}, "ground_state": {"method": "r²SCAN", "program": "dft", "energy_above_hull_meV_per_atom": 0, "band_gap_eV": 2.14, "magnetic_order": "none"}, "notes_on_the_results": {"notes": ["Spin–orbit coupling doesn't change the gap in r²SCAN on this structure, and so is taken not to change HSE06's."]}, "run_times": {"this_property": ["HSE06 single point with band energies (12 atoms, 75 k-points, bands at 1 k-point): 23 s on 16 vCPUs (AMD EPYC).", "r²SCAN+SOC single point with band energies (12 atoms, 75 k-points, with a search for the band edges): 36 s on 16 vCPUs (AMD EPYC).", "Together these used 16 vCPU-minutes.", "Of these, the runs added for a study of the band edges with spin–orbit coupling used 9.6 vCPU-minutes."]}}